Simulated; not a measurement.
{"step": "Ti(NH3)Br3* → Ti(HBr)(NH2)Br2*", "face": "TiN(100)", "about": "Part of a network of reactions for the thermal atomic layer deposition of TiN on itself. The slab was cut from the crystal at rev-vdW-DF2's lattice (a = 4.230 Å), and is 6.4 Å thick, with its lowest 50% of atoms held and N and Ti outermost. In rev-vdW-DF2 it had the lowest surface energy of 6 endings with the film's own formula, of 6 low-index faces that aren't polar, each in its smallest cell. In rev-vdW-DF2's tests of this slab with Cl, CO and an adatom, a finer k-mesh than the energies' moved an energy of adsorption by up to 0.03 eV (1.4%), a wider cell (where the site was the same) by 0.010 eV (0.5%), and more held layers by 0.12 eV (6.2%), where the percentages are of those energies' mean size. Its low work function can bring the program's warning of density in the vacuum, but 7.5 Å more vacuum moved the energies of NH₃, NH₂ and Br by under 0.001 eV (0.1% of their binding). Vibrations are taken on a rigid slab, so by the reduced mass the stretch of a bond to one of its N, other than H's, can be a quarter or more too low.", "method": "Plane-wave PAW DFT in our DFT code. rev-vdW-DF2 made the structures and vibrations, from starts that learned potentials proposed, and r²SCAN+rVV10, optB88-vdW and RPBE are single points on those structures. optB88-vdW is close kin to rev-vdW-DF2, so their agreement shows little, and RPBE has no dispersion, so it binds large fragments too weakly. A star marks what is adsorbed. Each fragment is alone in its cell on a clean face, where a film that grows is crowded and rough. Energies are electronic, with no zero-point energy unless they say so. The slab is Ti48N48, with its lowest 48 atoms held, in a cell of 1.07 nm² by 25 Å, with a dipole correction. Its k-mesh is 2×2 shifted for structures and 3×3 for energies, which are extrapolated from a Gaussian smearing of 0.2 eV. Each energy had a search for lower electronic states. rev-vdW-DF2's also tested for a magnet, and the other methods have spin only where it found one. Wavenumbers are with the slab held still, so by the reduced mass the stretch of a bond to one of its atoms is too low, by up to about half where that atom is much the lighter. Reactants and products are each at their lowest found, and apart, from runs that aren't among those timed here. Atoms count as bonded within 1.22 times the sum of their covalent radii plus 0.1 Å, and hollows of different stacking aren't told apart.", "search": "The learned potential PET-MAD began 18 scans and 40 guesses with the bonds half made, and refined the lowest, which it also tried at 24 other places. Another learned potential climbed from 32 copies of the lowest tops. DFT tried 2 of the lowest paths, and a lower one may exist. Moves between sites and conformers are taken to be faster than the step. One calculator jumped between all these structures, which is the likely cause of any warning on its trajectory's energy.", "known_errors": ["Against 15 barriers of small molecules on Ru, Rh, Ir and NiAl, derived from measurements (three are those of functionals that match molecular beams, one of them RPBE), the mean absolute error was 0.41 eV (46% of the mean size) in rev-vdW-DF2, 0.50 (55%) in r²SCAN+rVV10, 0.35 (39%) in optB88-vdW and 0.16 (18%) in RPBE. On average rev-vdW-DF2 put the 7 from the gas 0.56 eV (77%) too low, the 5 splittings on the surface 0.29 eV (31%) too low and the 3 recombinations 0.28 eV (22%) too high. In rev-vdW-DF2, 29 differences between them of over 0.2 eV (0.87 on average) were 58% off, and 86% had the right sign. So rev-vdW-DF2 missed our pass mark (0.2 eV and 25%, with differences under 50% off and 85% right in sign). RPBE met it. Trends between faces are barely tested. No measured case had a halogen, a precursor or a large ligand, or was on Mo or a silicide.", "In all 26 whole reactions that were checked against tabulated enthalpies (of metal halides, carbonyls and RuO₄), all four methods put the way from the gaseous precursor to the film too far uphill, by a mean 1.6 to 1.9 eV a molecule (47% to 57% of the mean size). Their spread doesn't show this error, and how it's shared among the steps is unknown.", "A random 162 steps were searched again on PET-MAD alone, about three times as hard and from another seed. In rev-vdW-DF2 its top was over 0.1 eV lower (about 14% of a typical barrier) in 24, and that much higher in 11. Only 10 of the lower ones were converged saddles that lead to the products, and those were at most 0.5 eV lower.", "As a test of the program alone, VASP made r²SCAN+rVV10 single points on the same structures for 1099 steps of smaller fragments without spin. Its barriers differed from our DFT code's by a mean 0.004 eV (0.6% of their mean size), and by at most 0.03."], "outcome": "The top is a saddle that was converged on DFT's forces, with a negative curvature along its mode. DFT relaxations from its two sides gave the structures before and after it. Those could stop at 0.05 eV/Å, so either may be a shelf and no true minimum.", "top_above_the_reactants_eV": {"rev-vdW-DF2": 1.84, "r²SCAN+rVV10": 1.94, "optB88-vdW": 1.87, "RPBE": 1.59, "range": "0.35 eV, 19% of their mean size (0.10 eV without RPBE)"}, "reaction_energy_eV": {"rev-vdW-DF2": 1.27, "r²SCAN+rVV10": 1.32, "optB88-vdW": 1.29, "RPBE": 1.28, "range": "0.05 eV, 4% of their mean size (0.05 eV without RPBE)", "signs": "agree"}, "rates": {"about": "By transition-state theory, at kT/h over the highest in free energy of the top and the two sides, with no tunnelling, diffusion or count of equivalent paths. Where two fragments meet, a constant is per site, and is to be multiplied by both coverages. The adsorbate's atoms vibrate harmonically on a rigid slab, with imaginary modes and those under 50 cm⁻¹ raised to that, which understates the entropy of what is loosely bound.", "°C": [200, 300, 400], "forward": {"rev-vdW-DF2_zero_point_change_to_the_top_eV": -0.18, "rev-vdW-DF2_prefactor_over_the_top_at_300_°C_per_s": "8.3e+12", "log10_rate_constant_per_s": {"rev-vdW-DF2": [-4.8, -1.7, 0.5], "r²SCAN+rVV10": [-5.9, -2.6, -0.2], "optB88-vdW": [-5.1, -1.9, 0.3], "RPBE": [-2.2, 0.5, 2.4], "range": [3.7, 3.1, 2.6], "range_without_RPBE": [1.1, 0.9, 0.7]}}, "backward": {"rev-vdW-DF2_zero_point_change_to_the_top_eV": 0.01, "rev-vdW-DF2_prefactor_over_the_top_at_300_°C_per_s": "1.1e+13", "log10_rate_constant_per_s": {"rev-vdW-DF2": [7.0, 8.0, 8.8], "r²SCAN+rVV10": [6.4, 7.6, 8.4], "optB88-vdW": [6.8, 7.9, 8.6], "RPBE": [9.6, 10.3, 10.7], "range": [3.2, 2.7, 2.3], "range_without_RPBE": [0.6, 0.4, 0.4]}}}, "in_rev-vdW-DF2": {"apart": {"Ti(NH3)Br3*": "Ti to 1 N and 4 Ti; Br to 1 Ti (×3); N to 1 Ti", "Ti(HBr)(NH2)Br2*": "Ti to 1 N and 4 Ti; Br to 1 Ti (×3); N to 1 Ti"}, "along_the_path": {"before": {"eV_against_the_top_on_the_structures_mesh": -1.81, "parting_N5–H6_Å": 1.03, "forming_Br4–H6_Å": 4.65, "bonded": "Ti to 1 N and 4 Ti; Br to 1 Ti (×3)"}, "top": {"eV_against_the_top_on_the_structures_mesh": 0.0, "parting_N5–H6_Å": 1.58, "forming_Br4–H6_Å": 1.57, "bonded": "Ti to 1 N and 4 Ti; Br to 1 Ti (×2); N to 1 Ti"}, "after": {"eV_against_the_top_on_the_structures_mesh": -0.07, "parting_N5–H6_Å": 2.15, "forming_Br4–H6_Å": 1.45, "bonded": "Ti to 1 N and 4 Ti; Br to 1 Ti (×2); N to 1 Ti"}}, "at_the_top": {"bonds_to_the_slab_Å": {"Ti1–N(s)": [1.99], "Ti1–Ti(s)": [2.87, 3.05, 3.06, 3.27], "Br2–Ti(s)": [2.7], "Br3–Ti(s)": [2.7], "N5–Ti(s)": [2.28]}, "own_bonds_Å": {"Ti1–Br2": 2.5, "Ti1–Br3": 2.5, "Ti1–Br4": 3.13, "Ti1–N5": 2.07, "Br4–H6": 1.57, "N5–H7": 1.03, "N5–H8": 1.03}, "bader_charge_e": -0.3, "bader_charges_e": {"Ti1": 1.58, "Br2": -0.62, "Br3": -0.62, "Br4": -0.38, "N5": -1.23, "H6": 0.25, "H7": 0.36, "H8": 0.36}, "work_function_eV": {"clean": 3.17, "with_it": 4.31}, "d_band_centre_of_the_bonded_atoms_when_clean_eV": 0.79, "moment_of_the_cell_μB": 0.59, "largest_move_of_a_slab_atom_Å": 0.17, "wavenumbers_cm-1": "160i 34 36 44 49 66 103 107 125 127 162 175 284 293 468 471 555 629 795 961 1331 1464 3323 3406", "structure_Å": "Ti1 0.00 0.00 2.08; Br2 0.86 -2.27 2.65; Br3 -0.07 2.43 2.65; Br4 -0.76 -0.15 5.11; N5 -2.03 -0.40 2.25; H6 -1.52 -0.30 3.74; H7 -2.76 0.31 2.40; H8 -2.43 -1.32 2.40; Ti(s) 0.65 -2.10 -0.04; Ti(s) -0.21 2.20 -0.04; Ti(s) 2.36 0.48 -0.13; Ti(s) -1.92 -0.38 -0.02; N(s) 0.21 0.05 0.10"}}, "notes": ["Past the top further bonds part, to give Ti(NH2)Br2* + HBr*, so the path doesn't end at the equation's products, and any backward rate follows only from detailed balance."], "run_times": ["a search for a fragment's poses with the learned potential PET-MAD (104 atoms): 526 s on 16 vCPUs (AMD EPYC).", "a search for a step's saddles with the learned potential PET-MAD (104 atoms): 1,947 s on 16 vCPUs (AMD EPYC).", "rev-vdW-DF2 search for a saddle and its ends in our DFT code, with the learned potential PET-MAD choosing the steps (104 atoms): 1,129 s on 16 vCPUs (AMD EPYC).", "rev-vdW-DF2 relaxation of a slab in our DFT code (96 atoms): 72 s on 16 vCPUs (Intel Xeon).", "rev-vdW-DF2 single point on a slab in our DFT code, with a search for lower electronic states, 2 runs (96 atoms): 53 to 339 s each on 16 vCPUs (AMD EPYC, Intel Xeon).", "r²SCAN+rVV10 single point on a slab in our DFT code, with a search for lower electronic states (96 atoms): 141 s on 16 vCPUs (AMD EPYC).", "optB88-vdW single point on a slab in our DFT code, with a search for lower electronic states (96 atoms): 53 s on 16 vCPUs (AMD EPYC).", "RPBE single point on a slab in our DFT code, with a search for lower electronic states (96 atoms): 125 s on 16 vCPUs (Intel Xeon).", "searches for saddles and their ends with a learned potential, and not DFT (104 atoms): 43 s on one shared H100.", "rev-vdW-DF2 single point on a slab in our DFT code, with a search for lower electronic states (104 atoms): 675 s on 32 vCPUs (Intel Xeon).", "r²SCAN+rVV10 single point on a slab in our DFT code, with a search for lower electronic states (104 atoms): 382 s on 32 vCPUs (Intel Xeon).", "optB88-vdW single point on a slab in our DFT code, with a search for lower electronic states (104 atoms): 256 s on 32 vCPUs (AMD EPYC).", "RPBE single point on a slab in our DFT code, with a search for lower electronic states (104 atoms): 235 s on 32 vCPUs (Intel Xeon).", "rev-vdW-DF2 force constants of an adsorbate by finite differences in our DFT code, 2 runs (104 atoms): 670 to 1,881 s each on 16 vCPUs (AMD EPYC, Intel Xeon)."]}